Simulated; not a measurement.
{"material": "amorphous SiO₂/largely crystalline HfO₂ with an oxide layer of 50% Tc and 50% Yb", "family": "dipole layers between amorphous silica and largely crystalline hafnia", "design": {"dopant": "Tc", "codopant": "Yb", "share": 50}, "added_cations_1e14_per_cm2": {"Tc": 3.63, "Yb": 3.63}, "method": "Learned potentials made this structure. NEP89 quenched the two films, and PET-MAD relaxed them, and then, with every mass set to 25 u, melted the middle of the stack at 5000 K, held it at 3200 K for 4.5 ps, cooled it to 1400 K in 9 ps and then to 100 K, and relaxed it. r²SCAN in VASP at 420 eV (PAW, Γ point, dipole correction) then relaxed it for up to 12 steps, towards 0.12 eV/Å. Atoms tagged 0 stayed where the potentials put them, and those tagged 2 moved as one body. A threshold shift is the vacuum step of a blank, which is the same stack with a layer of HfO₂, less this stack's. The learned potential is poor for open 4f shells, so it melted Lu in place of Yb, and only the DFT relaxation tells the two apart. There Yb is trivalent, with its 4f electrons held in the core, so their levels are left out of the gap. In trials with Tc alone, no chain of bonds joined the silica to the hafnia in 8 of 11 cells. The shift of such a cell is that of two separate faces with the oxide between them, and not of a bonded gate stack. Our DFT code has no PAW file of Eu, Gd or Yb with 4f in the core, so VASP calculated these cells. The undoped ones are our DFT code's.", "check_against_measurements": "This method missed its check: for six elements, differences between mean shifts were 0.32 V off, where 0.25 was allowed and predicting no change gives 0.44. That supports a large change's direction, and not its size. The other quantities are unchecked. No measured shift was compared for Tc. No measured shift was compared for Yb.", "limits": "There is no silicon channel, gate metal or fixed charge, and the layer was put at the interface by hand. The potentials have no explicit long-range electrostatics. PET-MAD's energies favour large dipoles more than r²SCAN's do, so it probably exaggerates differences between layers. The slab's free faces can set its gap. The melt's height is fixed by an assumed volume for each oxide, which the added thickness mostly repeats.", "note": "This is one small glass. Its step scatters from glass to glass by 0.6 to 1.2 V, depending on the layer, so only the mean of many is a prediction. A state's shares are of its weight inside VASP's PAW spheres, and another division would give other shares.", "zero_of_the_shifts": "The blank only adds HfO₂ to HfO₂, which should shift nothing, yet its vacuum step lies 0.26 ± 0.05 V from that of the stack with no layer, for an unknown cause. So the zero of these shifts is unsure by about that much, and those from the blank were mostly more negative than the measured ones.", "r2SCAN": {"vacuum_step_hafnia_less_silica_eV": 1.941, "slab_gap_eV": 0.575, "highest_filled_state_shares": {"O": 0.95, "Si": 0.0, "Hf": 0.05, "Tc": 0.0, "Yb": 0.0}, "lowest_empty_state_shares": {"O": 0.38, "Si": 0.0, "Hf": 0.0, "Tc": 0.59, "Yb": 0.02}, "threshold_shift_V": -3.581, "largest_force_left_eV_per_angstrom": 0.104, "dopants": {"Tc": {"effective_coordination_number": 4.04, "oxygen_bond_angstrom": 1.727, "share_of_its_oxygens_on_Si": 0.06, "share_of_its_oxygens_on_Hf": 0.18}, "Yb": {"effective_coordination_number": 5.56, "oxygen_bond_angstrom": 2.209, "share_of_its_oxygens_on_Si": 0.26, "share_of_its_oxygens_on_Hf": 0.39}}, "Si_O_Si_bridges": 44, "oxygens_on_one_Si": 7, "O_O_bonds": 0}, "HSE06_on_that_structure": {"slab_gap_eV": 1.573}, "structure_from_the_learned_potentials": {"cell_angstrom": [10.5, 10.5, 31.0], "elements": "O O Si O Si O Si O O O O Si O Si O O Si O O O O O O Si O O O O Si O O O Si Si Si O O Si O O Si O Si O O Si Si O O Si O Si Si O Si Si O O O O O O O O O O O Si O O Si Si O O Hf Hf O O O Hf Hf O O O O Hf Hf O Hf O Hf Hf O O O O O O O Hf Hf O O O O O O O O O Hf Hf O O O Hf Hf O O Hf O Hf O O O O Hf O Hf Hf O Hf Hf O O O O O Hf O Hf O O O Tc O O Yb Tc O O O O O O Yb O O O O O O Yb Yb Tc O O O Tc O O O", "tags": "0000110011101101010100000011000010000101101100111010111101000110010010101112212211121221222121112122111121111221121212222122211122211222121212211111111111111111111111111111", "positions_angstrom": [[2.664, 7.051, 7.587], [5.564, 3.476, 8.058], [6.219, 0.589, 7.088], [2.446, 10.055, 8.998], [4.154, 4.175, 11.948], [0.371, 1.967, 14.806], [6.163, 3.412, 6.558], [1.375, 8.033, 5.554], [7.062, 10.092, 10.223], [6.618, 6.414, 10.049], [8.047, 9.499, 12.514], [8.824, 4.387, 7.376], [4.624, 3.402, 13.23], [1.314, 1.182, 15.873], [7.292, 1.156, 8.2], [0.421, 5.706, 11.343], [5.41, 6.345, 6.064], [4.087, 7.157, 9.91], [6.736, 7.254, 5.755], [10.195, 8.117, 12.474], [0.376, 8.959, 7.805], [8.032, 5.595, 8.056], [9.531, 3.603, 8.616], [0.558, 3.048, 8.638], [3.46, 4.846, 8.636], [6.916, 9.828, 6.354], [1.605, 10.218, 15.313], [2.693, 2.045, 16.112], [0.179, 8.973, 6.207], [4.008, 6.889, 5.37], [3.392, 2.081, 8.658], [5.607, 4.732, 5.74], [1.006, 4.147, 11.528], [7.649, 8.38, 6.546], [3.836, 6.4, 8.514], [9.908, 4.815, 6.235], [5.872, 1.86, 6.091], [9.604, 9.531, 13.114], [5.21, 6.528, 7.663], [0.905, 8.285, 10.265], [10.09, 1.875, 13.362], [7.77, 8.082, 8.156], [5.33, 6.835, 10.933], [9.098, 7.104, 10.165], [9.162, 8.438, 5.908], [3.307, 0.58, 8.036], [7.893, 6.769, 9.151], [10.384, 0.406, 12.569], [0.124, 3.191, 12.503], [0.934, 4.253, 6.13], [2.526, 4.366, 11.983], [4.21, 3.451, 8.922], [8.14, 0.156, 9.218], [5.649, 0.113, 12.409], [0.883, 9.477, 9.204], [6.686, 9.545, 11.737], [0.987, 2.714, 5.508], [4.553, 3.454, 10.514], [1.383, 4.032, 7.659], [1.86, 5.415, 5.496], [4.829, 0.07, 7.784], [1.066, 3.253, 10.136], [9.682, 10.391, 9.448], [2.594, 0.757, 6.581], [7.766, 3.491, 6.576], [10.199, 1.834, 19.763], [0.278, 0.039, 5.7], [2.464, 6.873, 5.967], [5.787, 8.207, 11.679], [0.528, 1.597, 7.89], [10.417, 7.248, 11.121], [1.073, 1.298, 6.36], [7.91, 3.577, 21.655], [4.631, 8.071, 16.516], [3.732, 5.233, 21.503], [2.52, 8.727, 25.209], [1.05, 8.73, 23.816], [5.592, 0.421, 15.351], [9.02, 8.738, 23.608], [2.522, 1.725, 25.209], [9.278, 8.785, 21.286], [4.926, 0.052, 21.961], [0.8, 4.35, 16.702], [1.374, 10.479, 25.63], [7.329, 8.68, 21.09], [2.521, 5.223, 25.207], [10.438, 3.477, 24.094], [9.406, 9.506, 19.413], [7.775, 5.229, 25.193], [3.819, 6.976, 25.579], [5.184, 6.978, 24.103], [0.576, 10.404, 19.203], [3.818, 10.476, 25.584], [10.228, 4.496, 19.581], [9.9, 0.072, 21.99], [2.376, 3.53, 18.56], [9.021, 1.728, 23.611], [8.534, 1.863, 13.709], [1.053, 5.226, 23.81], [5.182, 10.478, 24.106], [1.212, 3.221, 20.19], [3.804, 8.943, 14.103], [5.142, 2.279, 17.266], [4.89, 1.968, 19.681], [3.767, 8.732, 23.623], [3.583, 4.538, 16.084], [10.018, 6.977, 21.887], [5.145, 3.466, 21.937], [2.356, 1.263, 19.991], [6.296, 8.729, 23.81], [5.185, 3.477, 24.103], [9.303, 5.147, 21.347], [1.532, 8.905, 18.133], [6.298, 1.726, 23.817], [10.427, 3.396, 21.944], [10.44, 6.978, 24.092], [5.422, 8.693, 21.322], [9.071, 6.981, 25.561], [6.628, 10.476, 25.628], [7.773, 8.729, 25.195], [9.024, 5.23, 23.608], [3.397, 1.854, 18.118], [1.374, 3.478, 25.63], [9.07, 10.48, 25.572], [3.77, 1.724, 23.623], [7.462, 1.159, 20.346], [8.918, 1.816, 21.462], [4.108, 8.503, 19.872], [7.776, 1.727, 25.199], [10.436, 10.48, 24.096], [3.818, 3.473, 25.579], [6.689, 1.578, 18.558], [3.952, 1.799, 21.429], [6.298, 5.229, 23.809], [6.629, 3.481, 25.624], [1.377, 6.975, 25.624], [4.975, 6.888, 22.04], [9.069, 3.479, 25.564], [2.306, 7.806, 19.75], [3.77, 5.224, 23.623], [6.513, 4.295, 20.323], [1.052, 1.729, 23.814], [6.63, 6.98, 25.623], [3.301, 1.139, 13.585], [3.924, 10.197, 12.956], [7.702, 5.822, 20.442], [1.156, 9.081, 20.674], [9.484, 3.112, 17.879], [2.2, 5.318, 16.722], [1.88, 6.587, 15.578], [4.801, 5.156, 19.888], [9.401, 9.651, 14.676], [3.77, 10.361, 17.186], [2.474, 6.328, 18.11], [2.649, 3.426, 21.555], [2.462, 8.694, 16.288], [0.687, 1.186, 17.406], [7.007, 9.073, 16.026], [7.463, 3.44, 18.773], [2.146, 6.156, 20.842], [2.998, 9.774, 11.633], [6.094, 10.015, 18.248], [4.558, 2.525, 15.129], [7.941, 0.565, 15.246], [5.47, 9.577, 16.671], [6.242, 5.696, 16.791], [8.807, 4.603, 16.43], [7.438, 5.923, 14.336], [7.257, 4.931, 15.69], [4.852, 5.679, 11.917], [6.575, 3.394, 15.237], [8.188, 1.458, 17.157]]}, "structure_after_r2SCAN": {"cell_angstrom": [10.5, 10.5, 31.0], "elements": "O O Si O Si O Si O O O O Si O Si O O Si O O O O O O Si O O O O Si O O O Si Si Si O O Si O O Si O Si O O Si Si O O Si O Si Si O Si Si O O O O O O O O O O O Si O O Si Si O O Hf Hf O O O Hf Hf O O O O Hf Hf O Hf O Hf Hf O O O O O O O Hf Hf O O O O O O O O O Hf Hf O O O Hf Hf O O Hf O Hf O O O O Hf O Hf Hf O Hf Hf O O O O O Hf O Hf O O O Tc O O Yb Tc O O O O O O Yb O O O O O O Yb Yb Tc O O O Tc O O O", "tags": "0000110011101101010100000011000010000101101100111010111101000110010010101112212211121221222121112122111121111221121212222122211122211222121212211111111111111111111111111111", "positions_angstrom": [[2.664, 7.051, 7.587], [5.564, 3.476, 8.058], [6.219, 0.589, 7.088], [2.446, 10.055, 8.998], [4.215, 4.181, 11.936], [0.488, 1.895, 14.743], [6.163, 3.412, 6.558], [1.375, 8.033, 5.554], [7.065, 10.079, 10.18], [6.627, 6.435, 10.035], [8.189, 9.425, 12.357], [8.824, 4.387, 7.376], [4.707, 3.375, 13.173], [1.469, 1.136, 15.817], [7.292, 1.156, 8.2], [0.469, 5.671, 11.28], [5.41, 6.345, 6.064], [4.102, 7.159, 9.903], [6.736, 7.254, 5.755], [10.287, 8.061, 12.482], [0.376, 8.959, 7.805], [8.032, 5.595, 8.056], [9.531, 3.603, 8.616], [0.558, 3.048, 8.638], [3.46, 4.846, 8.636], [6.916, 9.828, 6.354], [1.743, 10.166, 15.246], [2.842, 2.015, 16.015], [0.179, 8.973, 6.207], [4.008, 6.889, 5.37], [3.392, 2.081, 8.658], [5.607, 4.732, 5.74], [1.071, 4.131, 11.514], [7.649, 8.38, 6.546], [3.836, 6.4, 8.514], [9.908, 4.815, 6.235], [5.872, 1.86, 6.091], [9.703, 9.51, 13.07], [5.21, 6.528, 7.663], [0.922, 8.265, 10.245], [10.217, 1.809, 13.307], [7.77, 8.082, 8.156], [5.349, 6.854, 10.938], [9.14, 7.079, 10.144], [9.162, 8.438, 5.908], [3.307, 0.58, 8.036], [7.913, 6.772, 9.161], [10.525, 0.347, 12.488], [0.237, 3.15, 12.475], [0.934, 4.253, 6.13], [2.592, 4.383, 11.928], [4.21, 3.451, 8.922], [8.166, 0.188, 9.239], [5.784, 0.136, 12.406], [0.877, 9.476, 9.217], [6.768, 9.533, 11.721], [0.987, 2.714, 5.508], [4.598, 3.473, 10.488], [1.383, 4.032, 7.659], [1.86, 5.415, 5.496], [4.829, 0.07, 7.784], [1.107, 3.236, 10.111], [9.714, 10.402, 9.453], [2.594, 0.757, 6.581], [7.766, 3.491, 6.576], [10.431, 1.869, 19.65], [0.278, 0.039, 5.7], [2.464, 6.873, 5.967], [5.815, 8.226, 11.671], [0.528, 1.597, 7.89], [10.459, 7.213, 11.122], [1.073, 1.298, 6.36], [8.191, 3.608, 21.512], [4.796, 8.024, 16.519], [4.002, 5.269, 21.374], [2.803, 8.754, 25.061], [1.333, 8.757, 23.667], [5.654, 0.445, 15.168], [9.304, 8.765, 23.46], [2.805, 1.752, 25.06], [9.471, 8.788, 21.2], [5.186, 0.102, 21.83], [0.996, 4.332, 16.632], [1.657, 10.506, 25.481], [7.542, 8.732, 20.989], [2.804, 5.25, 25.058], [10.721, 3.504, 23.945], [9.688, 9.439, 19.327], [8.058, 5.256, 25.045], [4.102, 7.003, 25.43], [5.467, 7.005, 23.955], [0.81, 10.419, 19.193], [4.101, 10.504, 25.436], [10.472, 4.51, 19.455], [10.16, 0.096, 21.81], [2.609, 3.573, 18.423], [9.304, 1.755, 23.463], [8.647, 1.813, 13.551], [1.336, 5.253, 23.662], [5.465, 10.504, 23.957], [1.455, 3.255, 20.095], [3.903, 8.941, 14.092], [5.331, 2.282, 17.162], [5.103, 1.934, 19.549], [4.05, 8.758, 23.475], [3.788, 4.505, 16.031], [10.278, 7.003, 21.737], [5.421, 3.482, 21.792], [2.582, 1.327, 19.874], [6.579, 8.756, 23.661], [5.468, 3.504, 23.954], [9.56, 5.181, 21.231], [1.8, 8.962, 18.078], [6.582, 1.753, 23.668], [10.7, 3.419, 21.806], [10.723, 7.005, 23.943], [5.647, 8.727, 21.243], [9.354, 7.008, 25.413], [6.911, 10.503, 25.479], [8.056, 8.756, 25.046], [9.307, 5.257, 23.46], [3.588, 1.882, 18.047], [1.657, 3.505, 25.481], [9.353, 10.508, 25.423], [4.053, 1.752, 23.474], [7.714, 1.189, 20.22], [9.171, 1.843, 21.347], [4.372, 8.554, 19.765], [8.059, 1.754, 25.05], [10.719, 10.508, 23.948], [4.102, 3.5, 25.43], [6.892, 1.604, 18.479], [4.214, 1.839, 21.329], [6.582, 5.256, 23.66], [6.912, 3.508, 25.476], [1.66, 7.002, 25.476], [5.253, 6.892, 21.898], [9.352, 3.506, 25.416], [2.579, 7.854, 19.67], [4.053, 5.251, 23.474], [6.784, 4.349, 20.225], [1.335, 1.756, 23.666], [6.913, 7.007, 25.474], [3.364, 1.13, 13.514], [4.062, 10.206, 12.977], [7.972, 5.87, 20.337], [1.507, 9.152, 20.614], [9.699, 3.109, 17.809], [2.406, 5.282, 16.668], [2.102, 6.551, 15.497], [5.064, 5.156, 19.755], [9.448, 9.699, 14.605], [3.966, 10.371, 17.045], [2.675, 6.345, 18.014], [2.927, 3.47, 21.402], [2.628, 8.636, 16.223], [0.878, 1.172, 17.35], [7.058, 9.139, 15.759], [7.665, 3.463, 18.647], [2.422, 6.184, 20.715], [3.211, 9.756, 11.617], [6.323, 10.013, 18.108], [4.722, 2.494, 15.103], [7.984, 0.639, 15.178], [5.592, 9.551, 16.602], [6.53, 5.776, 16.362], [9.012, 4.501, 16.213], [7.83, 5.702, 13.955], [7.528, 4.854, 15.386], [4.883, 5.696, 11.913], [6.783, 3.318, 15.044], [8.364, 1.48, 17.063]]}, "run_times": ["melt and quench of 2 cells with the learned potential PET-MAD, 64 runs (172 atoms): 3,918 to 6,129 s each on 4 vCPUs (AMD EPYC).", "r²SCAN relaxation in VASP, 125 runs (172 atoms): 1,512 to 23,569 s each on 16 vCPUs (AMD EPYC, Intel Xeon).", "HSE06 single point in VASP, 4 runs (172 atoms): 1,584 to 2,868 s each on 16 vCPUs (AMD EPYC).", "r²SCAN relaxation in VASP, with no result as it passed its time limit, 2 runs: 24,004 s each on 16 vCPUs (AMD EPYC)."]}